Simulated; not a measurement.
{"material": "amorphous SiO₂/largely crystalline HfO₂ with an oxide layer of 75% Dy and 25% Ta", "family": "dipole layers between amorphous silica and largely crystalline hafnia", "design": {"dopant": "Dy", "codopant": "Ta", "share": 25}, "added_cations_1e14_per_cm2": {"Dy": 5.44, "Ta": 1.81}, "method": "Learned potentials made this structure. NEP89 quenched the two films, and PET-MAD relaxed them, and then, with every mass set to 25 u, melted the middle of the stack at 5000 K, held it at 3200 K for 4.5 ps, cooled it to 1400 K in 9 ps and then to 100 K, and relaxed it. r²SCAN in our DFT code at 500 eV (PAW, Γ point, dipole correction) then relaxed it for up to 12 steps, towards 0.12 eV/Å. Atoms tagged 0 stayed where the potentials put them, and those tagged 2 moved as one body. The undoped stacks' and crystalline oxides' values were calculated beforehand in our DFT code, with the same PAW files. A threshold shift is the vacuum step of a blank, which is the same stack with a layer of HfO₂, less this stack's. The learned potential is poor for open 4f shells, so it melted Y in place of Dy, and only the DFT relaxation tells the two apart. There Dy is trivalent, with its 4f electrons held in the core, so their levels are left out of the gap.", "check_against_measurements": "This method missed its check: for six elements, differences between mean shifts were 0.32 V off, where 0.25 was allowed and predicting no change gives 0.44. That supports a large change's direction, and not its size. The other quantities are unchecked. Measured with Dy alone, in other stacks: about −0.25 V from a 1 nm cap, of which an unknown share reached the interface (Van Elshocht et al., Journal of Vacuum Science and Technology B 27, 209, 2009).", "limits": "There is no silicon channel, gate metal or fixed charge, and the layer was put at the interface by hand. The potentials have no explicit long-range electrostatics. PET-MAD's energies favour large dipoles more than r²SCAN's do, so it probably exaggerates differences between layers. The slab's free faces can set its gap. The melt's height is fixed by an assumed volume for each oxide, which the added thickness mostly repeats.", "note": "This is one small glass. Its step scatters from glass to glass by 0.6 to 1.2 V, depending on the layer, so only the mean of many is a prediction. A state's shares are as our DFT code divides it among the atoms, and another division would give other shares.", "caution": "Some of these results are doubtful; see the notes after them.", "zero_of_the_shifts": "The blank only adds HfO₂ to HfO₂, which should shift nothing, yet its vacuum step lies 0.26 ± 0.05 V from that of the stack with no layer, for an unknown cause. So the zero of these shifts is unsure by about that much, and those from the blank were mostly more negative than the measured ones.", "threshold_shift_of_all_cells_V": {"mean": -0.302, "standard_error": 0.072, "cells": 127, "mean_from_the_stack_with_no_layer": -0.039}, "r2SCAN": {"vacuum_step_hafnia_less_silica_eV": -1.8, "slab_gap_eV": 3.954, "highest_filled_state_shares": {"O": 0.95, "Si": 0.03, "Hf": 0.0, "Dy": 0.02, "Ta": 0.0}, "lowest_empty_state_shares": {"O": 0.36, "Si": 0.03, "Hf": 0.04, "Dy": 0.05, "Ta": 0.53}, "threshold_shift_V": -0.025, "largest_force_left_eV_per_angstrom": 0.896, "dopants": {"Dy": {"effective_coordination_number": 5.23, "oxygen_bond_angstrom": 2.243, "share_of_its_oxygens_on_Si": 0.33, "share_of_its_oxygens_on_Hf": 0.56}, "Ta": {"effective_coordination_number": 4.82, "oxygen_bond_angstrom": 1.932, "share_of_its_oxygens_on_Si": 0.18, "share_of_its_oxygens_on_Hf": 0.36}}, "Si_O_Si_bridges": 44, "oxygens_on_one_Si": 9, "O_O_bonds": 0}, "structure_from_the_learned_potentials": {"cell_angstrom": [10.5, 10.5, 29.0], "elements": "O Si O O O O O O Si Si O O O Si O O O Si O O Si O O O Si Si O Si Si Si Si O O O O O O Si Si O Si O Si O O O O O Si Si O O O Si O O O Si O O Si O Si O O Si Si O O O O O Hf O O O Hf O O O O O O O O O Hf O Hf O O O O O O O Hf O O O O O Hf O Hf O O O Hf O Hf Hf Hf O O O Hf O Hf Hf O O O Hf Hf O Hf O Hf O O Hf O O O Hf O Hf Hf Hf O Hf O O O O Dy O Dy O O Dy O O O Ta O Dy O Dy O O Ta Dy O O", "tags": "1100001100011111010100011011000110001000100101011100010010010101011010002121112222112222121221221112211112122222121211112112212221221111121221111111111111111111111111", "positions_angstrom": [[8.943, 2.068, 12.367], [0.617, 1.347, 9.083], [7.84, 9.416, 5.516], [8.157, 5.403, 7.306], [1.144, 0.239, 5.763], [3.814, 4.537, 5.504], [7.318, 8.722, 9.842], [7.193, 0.847, 9.282], [5.002, 1.686, 6.039], [2.759, 5.348, 6.466], [5.724, 2.92, 5.293], [0.351, 9.134, 15.671], [0.726, 10.211, 12.235], [6.925, 7.585, 16.388], [7.21, 4.809, 11.53], [8.727, 6.846, 11.326], [7.448, 3.324, 8.814], [8.752, 5.261, 11.136], [1.737, 1.59, 7.885], [2.566, 4.251, 14.474], [8.158, 5.497, 5.678], [0.932, 2.723, 5.565], [3.029, 6.828, 5.885], [9.19, 5.1, 9.603], [10.203, 8.984, 11.832], [9.995, 9.21, 8.569], [10.145, 8.779, 10.168], [10.165, 2.784, 11.617], [6.322, 9.556, 6.082], [4.019, 7.942, 6.5], [8.679, 4.283, 8.356], [5.283, 5.688, 9.887], [5.681, 7.246, 15.476], [1.177, 5.092, 6.365], [6.14, 9.698, 7.7], [0.122, 8.522, 5.52], [1.131, 2.311, 12.175], [4.744, 5.787, 8.362], [5.435, 4.437, 5.747], [9.903, 0.354, 8.618], [5.834, 5.778, 11.448], [5.652, 0.36, 5.422], [0.051, 3.935, 6.143], [5.237, 2.286, 10.187], [9.838, 3.474, 7.538], [5.109, 10.159, 10.237], [8.956, 8.503, 7.556], [1.645, 0.654, 10.111], [1.766, 0.868, 11.704], [6.31, 2.169, 8.936], [4.578, 7.365, 7.937], [5.369, 8.294, 5.668], [9.338, 4.465, 5.189], [7.67, 8.084, 11.286], [8.583, 6.984, 5.278], [2.973, 9.179, 6.41], [10.343, 2.51, 9.982], [1.333, 9.26, 6.367], [5.412, 1.902, 7.584], [3.4, 0.978, 11.899], [9.041, 8.372, 5.934], [6.304, 7.343, 11.787], [1.845, 1.586, 6.265], [8.507, 9.199, 12.168], [5.596, 4.886, 7.309], [4.906, 0.992, 11.203], [6.41, 9.929, 9.267], [3.397, 1.702, 5.856], [0.018, 7.866, 12.929], [3.217, 5.222, 8.049], [0.969, 8.95, 7.924], [6.674, 5.241, 5.048], [6.527, 7.778, 23.525], [6.705, 2.495, 20.288], [10.483, 6.039, 23.898], [1.447, 9.504, 20.032], [8.214, 9.592, 18.326], [9.509, 2.53, 19.807], [2.425, 9.535, 23.946], [5.23, 9.527, 23.895], [2.743, 4.28, 22.122], [0.024, 4.291, 21.935], [4.259, 9.582, 20.298], [9.726, 0.514, 17.957], [2.426, 6.029, 23.94], [7.999, 0.781, 22.134], [6.525, 0.778, 23.522], [7.671, 9.532, 23.952], [0.338, 4.284, 19.819], [0.03, 0.782, 21.938], [7.788, 8.987, 16.187], [10.475, 2.542, 23.889], [2.749, 0.78, 22.13], [1.665, 7.785, 18.193], [5.28, 7.772, 21.937], [8.002, 7.785, 22.141], [2.977, 9.558, 18.67], [3.006, 2.465, 16.521], [7.255, 3.981, 18.112], [5.273, 4.277, 21.929], [2.419, 2.534, 23.94], [4.456, 0.948, 18.311], [5.772, 0.804, 19.881], [9.4, 9.636, 20.203], [2.995, 2.538, 18.75], [0.032, 7.796, 21.946], [1.897, 4.29, 18.328], [7.996, 4.286, 22.129], [3.864, 6.029, 22.412], [7.666, 2.531, 23.94], [9.114, 6.035, 22.425], [1.276, 4.284, 23.518], [2.952, 6.121, 18.645], [5.279, 0.774, 21.934], [4.232, 5.969, 20.246], [5.228, 6.023, 23.89], [5.598, 7.739, 19.826], [2.767, 7.776, 14.435], [0.246, 7.806, 19.814], [8.251, 5.914, 18.399], [5.224, 2.53, 23.888], [6.764, 7.655, 18.032], [4.166, 7.823, 18.454], [1.281, 7.785, 23.528], [1.276, 0.784, 23.523], [1.442, 6.093, 20.034], [3.865, 9.53, 22.417], [7.671, 6.028, 23.95], [9.109, 2.535, 22.415], [6.769, 5.975, 19.862], [10.481, 9.543, 23.909], [3.86, 2.531, 22.411], [4.177, 2.532, 20.353], [7.18, 0.986, 18.152], [6.774, 9.48, 19.8], [8.849, 2.524, 17.604], [9.795, 4.55, 18.0], [6.521, 4.279, 23.517], [0.288, 0.804, 19.808], [9.118, 9.535, 22.429], [2.75, 7.783, 22.134], [5.774, 4.162, 19.866], [1.481, 2.559, 20.158], [9.412, 5.946, 20.225], [4.834, 5.354, 12.601], [5.179, 2.568, 14.769], [5.81, 2.441, 16.954], [9.341, 7.787, 18.374], [9.434, 7.804, 14.776], [9.866, 4.393, 11.935], [2.744, 9.552, 16.632], [7.232, 2.186, 13.599], [5.935, 1.053, 12.431], [2.869, 6.134, 16.553], [4.553, 3.964, 18.236], [3.28, 2.545, 14.693], [7.729, 2.35, 15.868], [1.052, 4.546, 16.254], [2.184, 1.125, 14.355], [1.083, 0.633, 16.219], [8.063, 6.393, 16.285], [1.821, 0.844, 18.361], [1.858, 7.902, 16.008], [4.099, 6.149, 14.492], [0.003, 2.59, 16.397], [0.411, 6.533, 15.688]]}, "structure_after_r2SCAN": {"cell_angstrom": [10.5, 10.5, 29.0], "elements": "O Si O O O O O O Si Si O O O Si O O O Si O O Si O O O Si Si O Si Si Si Si O O O O O O Si Si O Si O Si O O O O O Si Si O O O Si O O O Si O O Si O Si O O Si Si O O O O O Hf O O O Hf O O O O O O O O O Hf O Hf O O O O O O O Hf O O O O O Hf O Hf O O O Hf O Hf Hf Hf O O O Hf O Hf Hf O O O Hf Hf O Hf O Hf O O Hf O O O Hf O Hf Hf Hf O Hf O O O O Dy O Dy O O Dy O O O Ta O Dy O Dy O O Ta Dy O O", "tags": "1100001100011111010100011011000110001000100101011100010010010101011010002121112222112222121221221112211112122222121211112112212221221111121221111111111111111111111111", "positions_angstrom": [[8.838, 2.055, 12.033], [0.682, 1.286, 9.128], [7.84, 9.416, 5.516], [8.157, 5.403, 7.306], [1.144, 0.239, 5.763], [3.814, 4.537, 5.504], [6.985, 8.691, 9.98], [7.125, 0.821, 9.33], [5.002, 1.686, 6.039], [2.759, 5.348, 6.466], [5.724, 2.92, 5.293], [0.173, 8.792, 15.168], [0.332, 10.208, 12.162], [6.764, 7.238, 15.775], [7.283, 4.613, 11.498], [8.539, 6.759, 11.257], [7.448, 3.324, 8.814], [8.788, 5.198, 11.103], [1.737, 1.59, 7.885], [2.481, 4.001, 13.88], [8.158, 5.497, 5.678], [0.932, 2.723, 5.565], [3.029, 6.828, 5.885], [9.259, 5.065, 9.591], [10.04, 8.882, 11.723], [9.995, 9.21, 8.569], [9.943, 8.695, 10.097], [10.142, 2.774, 11.507], [6.322, 9.556, 6.082], [4.019, 7.942, 6.5], [8.679, 4.283, 8.356], [5.378, 5.633, 9.824], [5.47, 6.998, 14.928], [1.177, 5.092, 6.365], [6.14, 9.698, 7.7], [0.122, 8.522, 5.52], [1.001, 2.27, 12.224], [4.744, 5.787, 8.362], [5.435, 4.437, 5.747], [9.903, 0.354, 8.618], [5.863, 5.522, 11.368], [5.652, 0.36, 5.422], [0.051, 3.935, 6.143], [5.278, 2.437, 10.15], [9.838, 3.474, 7.538], [4.847, 10.316, 10.05], [8.956, 8.503, 7.556], [1.627, 0.572, 10.249], [1.618, 0.758, 11.91], [6.323, 2.177, 8.908], [4.578, 7.365, 7.937], [5.369, 8.294, 5.668], [9.338, 4.465, 5.189], [7.444, 7.963, 11.333], [8.583, 6.984, 5.278], [2.973, 9.179, 6.41], [10.473, 2.547, 9.914], [1.333, 9.26, 6.367], [5.412, 1.902, 7.584], [3.398, 1.429, 11.833], [9.041, 8.372, 5.934], [6.172, 7.08, 11.885], [1.845, 1.586, 6.265], [8.367, 8.978, 12.238], [5.596, 4.886, 7.309], [4.854, 1.12, 11.071], [6.253, 9.952, 9.276], [3.397, 1.702, 5.856], [0.034, 7.652, 12.569], [3.217, 5.222, 8.049], [0.969, 8.95, 7.924], [6.674, 5.241, 5.048], [6.463, 7.416, 22.821], [6.583, 2.14, 19.566], [10.419, 5.677, 23.194], [1.357, 9.151, 19.346], [8.127, 9.271, 17.639], [9.402, 2.184, 19.178], [2.361, 9.173, 23.241], [5.166, 9.165, 23.19], [2.679, 3.918, 21.417], [-0.04, 3.929, 21.231], [4.177, 9.237, 19.59], [9.61, 0.194, 17.297], [2.362, 5.668, 23.235], [7.935, 0.419, 21.43], [6.461, 0.416, 22.817], [7.607, 9.17, 23.247], [0.231, 3.92, 19.121], [-0.034, 0.42, 21.234], [7.638, 8.636, 15.615], [10.411, 2.18, 23.185], [2.685, 0.418, 21.426], [1.558, 7.428, 17.532], [5.216, 7.41, 21.232], [7.938, 7.423, 21.436], [2.873, 9.195, 17.976], [2.75, 2.033, 15.724], [7.096, 3.674, 17.482], [5.209, 3.915, 21.224], [2.355, 2.172, 23.236], [4.344, 0.608, 17.586], [5.663, 0.453, 19.164], [9.318, 9.274, 19.512], [2.868, 2.175, 18.02], [-0.032, 7.434, 21.241], [1.765, 3.926, 17.627], [7.932, 3.924, 21.424], [3.8, 5.667, 21.708], [7.602, 2.17, 23.236], [9.05, 5.673, 21.72], [1.212, 3.922, 22.814], [2.844, 5.747, 17.981], [5.215, 0.412, 21.229], [4.149, 5.592, 19.55], [5.164, 5.661, 23.186], [5.495, 7.383, 19.141], [2.603, 7.409, 13.812], [0.142, 7.45, 19.114], [8.121, 5.562, 17.754], [5.16, 2.168, 23.183], [6.637, 7.208, 17.403], [4.05, 7.454, 17.779], [1.217, 7.423, 22.824], [1.212, 0.422, 22.819], [1.35, 5.724, 19.354], [3.801, 9.169, 21.713], [7.607, 5.666, 23.245], [9.045, 2.173, 21.711], [6.688, 5.623, 19.257], [10.417, 9.181, 23.205], [3.796, 2.169, 21.706], [4.064, 2.173, 19.63], [7.076, 0.662, 17.434], [6.676, 9.131, 19.074], [8.701, 2.199, 16.943], [9.654, 4.183, 17.324], [6.457, 3.917, 22.812], [0.193, 0.448, 19.117], [9.054, 9.173, 21.725], [2.686, 7.421, 21.429], [5.664, 3.822, 19.165], [1.386, 2.202, 19.448], [9.329, 5.596, 19.53], [4.878, 4.78, 12.343], [4.955, 2.503, 14.249], [5.659, 2.132, 16.303], [9.221, 7.434, 17.686], [9.252, 7.48, 14.28], [9.904, 4.381, 11.932], [2.611, 9.192, 15.959], [7.039, 2.522, 13.042], [5.944, 0.9, 12.222], [2.72, 5.79, 15.922], [4.401, 3.636, 17.524], [3.156, 2.292, 13.887], [7.568, 2.242, 15.218], [0.909, 4.17, 15.578], [2.035, 0.671, 13.636], [0.945, 0.299, 15.558], [7.875, 6.032, 15.595], [1.709, 0.479, 17.675], [1.685, 7.55, 15.379], [3.952, 5.813, 14.016], [-0.163, 2.23, 15.728], [0.252, 6.182, 15.128]]}, "notes_on_the_results": {"known_limit": "Where our DFT code holds a lanthanide's 4f shell in the core, it uses pslibrary's PAW files with an added f projector. That projector was set by agreement with VASP, so a repeat in VASP isn't wholly independent. "}, "run_times": ["melt and quench of 2 cells with the learned potential PET-MAD, 64 runs (166 atoms): 2,088 to 6,981 s each on 4 vCPUs (AMD EPYC, Intel Xeon).", "r²SCAN relaxation in our DFT code, 127 runs (166 atoms): 126 to 1,321 s each on 16 vCPUs (AMD EPYC, Intel Xeon).", "HSE06 single point in our DFT code, 4 runs (166 atoms): 553 to 970 s each on 16 vCPUs (AMD EPYC, Intel Xeon)."]}